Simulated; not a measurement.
{"formula": "TiGeTe6", "space_group": "C2/m", "property": "point defect", "of": {"defect": "I on Te's site", "site": ["Te", "4i", 0.3456, 0, 0.9812]}, "method": {"name": "HSE06 supercell at one k-point, with the atoms held where r²SCAN+rVV10 left them after a search in PBEsol, and corrected for its size", "program": "VASP 6.6.1, with our DFT code for the band gap and the permittivities, and pydefect 0.10.1 for the correction"}, "notes": ["Only the nearest neighbours are listed, so longer bonds may be left out.", "A shallow level's depth isn't the hybrid's own, since the model takes its mass and permittivity from the study in r²SCAN."], "caution": "Some of these results are doubtful; see the notes after them.", "structure": {"cell": {"a": 14.289, "b": 3.916, "c": 17.631, "beta": 104.96}, "sites": [["Ti", "4i", 0.2357, 0, 0.2598], ["Ge", "4i", 0.2203, 0, 0.4066], ["Te", "4i", 0.0893, 0, 0.1163], ["Te", "4i", 0.1281, 0, 0.6545], ["Te", "4i", 0.1831, 0, 0.8202], ["Te", "4i", 0.3456, 0, 0.9812], ["Te", "4i", 0.3746, 0, 0.5361], ["Te", "4i", 0.4149, 0, 0.7459]], "relaxed_in": "r²SCAN+rVV10", "starting_structure": "a calculated one from the Materials Project"}, "values": {"host_band_gap_eV": 0.56, "stable_charges": [1, 0], "transition_levels": [{"charges": "+1/0", "above_valence_band_eV": 0.56, "below_conduction_band_eV": 0.0, "kind": "shallow donor"}]}, "ground_state": {"method": "r²SCAN+rVV10", "program": "our DFT code", "energy_above_hull_meV_per_atom": 0, "magnetic_order": "none"}, "notes_on_the_results": {"notes": ["Charges from +1 to −1 were calculated, in a supercell of 80 atoms whose images lie 12.1 Å apart. There, at one mean-value k-point, away from Γ, VASP relaxed 13 defect structures with PBEsol, and then, with r²SCAN+rVV10, the best at each charge that the defect held. A relaxation stops, often at its first step in the second functional, once it is predicted to gain under 4 meV more in the first or 8 meV in the second, and that gain is counted. One that runs out of steps may have up to 50 meV left. The size correction (after Kumagai and Oba) uses a static permittivity of 9 to 66 by axis, from our DFT code's perturbation theory with r²SCAN. That functional gives this crystal a direct gap of only 0.53 eV, so the permittivity is a rough one, from a coarse k-mesh that avoids the points of high symmetry. Of three sites it is on the one that is lowest at a charge of +1, by 0.26 and 0.76 eV in PBEsol. Its other charges were started only there, and on another site its levels may differ. Of the six sites that Te has, only three were calculated.", "VASP then ran HSE06 on four of the defect's structures and on the perfect cell, with the atoms held. Those are the states that were stable in r²SCAN or might become so, and the hybrid hasn't tested any other charge. The valence-band top is the perfect cell's highest level, moved by r²SCAN's step from its k-point to the true top, and the gap of 0.6 eV is HSE06's by our DFT code. These values leave out spin–orbit coupling, which narrows the ground state's gap by 0.05 eV.", "As the Fermi level rises through the gap, the defect's charge goes from +1 to 0. (+1/0) is shallow: no deeper state of its electron was found, and a hydrogen-like model with a calculated band mass of 0.27 free-electron masses binds it by under 0.01 eV. No negative state was found to be stable in the gap (though the crossing (+1/−1) lies only 0.12 eV inside the conduction band).", "Counting from the valence-band top, the study from r²SCAN+rVV10's energies, in the same gap, has (+1/0) shallow, under 0.01 eV from the conduction-band bottom by a hydrogen-like model; (0/−1) at 0.56 eV.", "At a charge of +1, it has 5 Te at 3.19 to 3.70 Å, where Te had 5 Te at 2.91 to 3.56 Å.", "These further numbers aren't settled. Another state at a charge of 0 isn't counted, since some of the charge is in a band. If it is counted, then by HSE06's own states, at +1, 0 and −1, (+1/0) lies 0.21 eV inside the conduction band. The energy of so spread an electron depends on the cell. At its one k-point, the perfect crystal's lowest empty level lies 0.38 eV above the conduction-band bottom, and the electron gains up to 0.05 eV by exchange with itself.", "The remaining notes are on the crystal's structure and ground state.", "In r²SCAN+rVV10, a gap as narrow as this crystal's is often half the real one, or less."], "on_the_method": {"known_error": "Twenty donors' levels were 0.13 eV from measured ones on average, but the eight deeper than 0.1 eV were 0.3 off and the worst 1.2."}}, "run_times": {"this_property": ["Our DFT code, r²SCAN single point (16 atoms, 24 k-points): 12 s on 4 vCPUs (AMD EPYC).", "Our DFT code, r²SCAN single point (16 atoms, 90 k-points): 7 s on 16 vCPUs (AMD EPYC).", "Our DFT code, r²SCAN single point with band energies, 4 runs (16 atoms, 60 k-points): from 11 s (bands at 11 k-points) to 37 s (bands at 88 k-points) on 16 vCPUs (AMD EPYC), summing to 91 s.", "Our DFT code, HSE06 single point with band energies (16 atoms, 40 k-points, bands at 9 k-points): 6.9 min on 32 vCPUs (AMD EPYC).", "Our DFT code, HSE06 single point (16 atoms, 40 k-points): 4.3 min on 32 vCPUs (AMD EPYC).", "Our DFT code, r²SCAN single point with band energies (16 atoms, 48 k-points, bands at 4 k-points): 25 s on 4 vCPUs (AMD EPYC).", "Our DFT code, r²SCAN DFPT permittivity and Born charges with their ground state (16 atoms, 24 k-points): 7.0 min on 16 vCPUs (AMD EPYC).", "Our DFT code, r²SCAN DFPT Γ-point phonons with their ground state (16 atoms, 24 k-points): 36 min on 16 vCPUs (AMD EPYC).", "pydefect, finite-size charge corrections, 14 runs: 2 to 4 s each on 4 vCPUs (AMD EPYC), summing to 40 s.", "Its runs, timed or not, include those on the perfect crystal, and the semilocal search for the defect's structures."]}}